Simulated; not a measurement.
{"formula": "NaGe3P3", "space_group": "Pmc2_1", "property": "an insulator's gap by self-consistent GW, the same whatever the starting functional", "method": {"name": "QSGW, starting from the crystal as relaxed in r²SCAN", "program": "VASP 6.6.1; our DFT code", "as_run": ["QSGW, by VASP on top of our DFT code's G₀W₀, on the structure that r²SCAN relaxed in our DFT code, without spin–orbit coupling or phonons. Starting from HSE06, the levels and orbitals are iterated in both G and the screening."], "by_quantity": ["band gap, least direct gap: QSGW"], "in_general": "Quasiparticle self-consistent GW iterates the levels and orbitals until they reproduce themselves, so it doesn't depend on the starting functional. Its screening lacks the attraction between electrons and holes and is too weak, so its gaps were 0.55 eV wider than measured ones on average over 154 crystals (Großmann and colleagues, 2025). Spin–orbit coupling and phonons, which both narrow gaps, are left out. Our DFT code calculates the first step and VASP the further cycles. Our own scripts extrapolate the first step in plane waves and k-points, add the cycles' change, corrected for their coarse mesh, and interpolate onto denser bands."}, "notes": ["QSGW, by VASP on top of our DFT code's G₀W₀, on the structure that r²SCAN relaxed in our DFT code, without spin–orbit coupling or phonons. Starting from HSE06, the levels and orbitals are iterated in both G and the screening."], "structure": {"cell": {"a": 3.63, "b": 8.412, "c": 10.444}, "sites": [["Na", "2a", 0, 0.1345, 0], ["Ge", "2a", 0, 0.2053, 0.2854], ["Ge", "2a", 0, 0.502, 0.8508], ["Ge", "2b", 0.5, 0.317, 0.5853], ["P", "2a", 0, 0.2725, 0.7209], ["P", "2b", 0.5, 0.129, 0.4226], ["P", "2b", 0.5, 0.434, 0.9875]], "relaxed_in": "r²SCAN", "starting_structure": "a measured one from the Crystallography Open Database"}, "values": {"band_gap_by_QSGW_in_eV": 2.27, "least_direct_gap_by_QSGW_in_eV": 2.53}, "notes_on_the_results": {"notes": ["Band gap by QSGW: 2.27 eV, indirect, from the zone-boundary point k = (0, 0, 0.5) to the zone-boundary point k = (0.5, 0, 0). The least direct gap is 2.53 eV, at the zone-boundary point k = (0, 0, 0.5). Here k is in the reciprocal axes of the conventional cell.", "Between the two edge states HSE06 gives a gap of 1.81 eV, one step of GW from it gives 2.18 and QSGW gives 2.27."], "on_the_method": {"caveats": ["The numerical error is about ±0.16 eV, its largest part from interpolating between the mesh's k-points."], "uncertainty_of_the_calculation": {"band gap": "0.16 eV"}}}, "run_times": {"this_calculation": ["Our DFT code, G₀W₀@HSE06 quasiparticle energies with their ground state, 2 runs (14 atoms, 790 bands, 100 eV screening cutoff): 93 s (20 k-points) and 3.7 min (32 k-points) on 16 vCPUs (Intel Xeon).", "Our DFT code, G₀W₀@r²SCAN quasiparticle energies with their ground state, 3 runs (14 atoms, 3 k-points): from 73 s (790 bands, 100 eV screening cutoff) to 5.6 min (1,601 bands, 165 eV screening cutoff) on 4 vCPUs (Intel Xeon), summing to 9.2 min.", "Our DFT code, G₀W₀@r²SCAN quasiparticle energies with their ground state (14 atoms, 3 k-points, 3,101 bands, 260 eV screening cutoff): 3.4 min on 16 vCPUs (Intel Xeon).", "Our DFT code, r²SCAN single point with band energies, 2 runs (14 atoms, 32 k-points): 7 s (bands at 1 k-point) and 44 s (bands at 14 k-points) on 4 vCPUs."]}}